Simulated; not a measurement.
{"formula": "Cu2InGeTe4", "space_group": "I-42m", "property": "orbital make-up of the electronic states", "method": {"name": "r²SCAN+rVV10, with Löwdin's projections of the states", "program": "our DFT code", "known_error": "In our tests on 61 crystals, our DFT code and VASP agreed within 0.05 eV on a centre and 1 point on a share nine times in ten, but another choice of orbitals often changes a share by 10 to 60% of itself, and typically moves a centre by 0.1 eV, or by 0.3 for an early metal's d and 0.7 for a metal's p."}, "notes": ["Our DFT code projects the states on free atoms' orbitals, made orthogonal by Löwdin's method, and our own script averages over energy, so counts and shares are approximate.", "A shell's centre is the mean energy of the middle 80% of its filled states, over all its element's atoms, and its marks are the means around their 10% and 90% points. Its count includes its share of the bonds, so a formally empty shell has one too.", "Energies are from the Fermi level, and states are counted down to −12 eV, or −17 for In 5s, In 5p, Ge 4s, Ge 4p, Te 5s and Te 5p. A shell may have gaps between its marks, so its centre is a mean and needn't be a level. Weight in a distant band can pull a mark far out, and the centre too.", "Densities of states are of both spins, and are converged to about 5%, except beside narrow peaks and in dips. Those at the Fermi level are averaged over about 0.1 eV, so beside a steep edge they take in its tail.", "The rest of the states lies in shells that aren't named, such as most elements' outer s, or in no orbital, as between the atoms. Most metals' empty p shells aren't projected on, so their neighbours' counts and shares take in part of that weight.", "These states are calculated without spin–orbit coupling, which would split In 5p and Te 5p."], "structure": {"cell": {"a": 6.18, "c": 12.287}, "sites": [["Cu", "4d", 0, 0.5, 0.25], ["In", "2a", 0, 0, 0], ["Ge", "2b", 0, 0, 0.5], ["Te", "8i", 0.2463, 0.2463, 0.3592]], "relaxed_in": "r²SCAN+rVV10", "starting_structure": "a calculated one from the Alexandria database"}, "values": {"filled_shells": {"Cu 3d": {"electrons_per_atom": 9.8, "centre_eV": -2.82, "lower_mark_eV": -4.0, "upper_mark_eV": -1.7}, "In 5s": {"electrons_per_atom": 1.2, "centre_eV": -6.77, "lower_mark_eV": -12.0, "upper_mark_eV": -3.2}, "In 5p": {"electrons_per_atom": 1.7, "centre_eV": null, "lower_mark_eV": null, "upper_mark_eV": -1.7}, "Ge 4s": {"electrons_per_atom": 1.7, "centre_eV": -8.49, "lower_mark_eV": -12.8, "upper_mark_eV": -1.5}, "Ge 4p": {"electrons_per_atom": 2.2, "centre_eV": null, "lower_mark_eV": null, "upper_mark_eV": -2.0}, "Te 5s": {"electrons_per_atom": 1.8, "centre_eV": -12.09, "lower_mark_eV": -12.9, "upper_mark_eV": -7.9}, "Te 5p": {"electrons_per_atom": 4.4, "centre_eV": -3.65, "lower_mark_eV": -6.1, "upper_mark_eV": -1.2}}, "states_at_the_fermi_level_per_eV_per_atom": 0.48, "mean_states_per_eV_per_atom_in_ranges_from_the_fermi_level": {"−1.5 to 0 eV": 0.38, "−0.3 to 0 eV": 0.33, "0 to 0.3 eV": 0.41, "0 to 1.5 eV": 0.27}, "shares_at_the_fermi_level_percent": {"Te 5p": 61, "Ge 4s": 17, "Cu 3d": 10, "In 5p": 4, "Te 5s": 2, "Ge 4p": 2, "In 5s": 1, "the rest": 4}, "states_at_the_fermi_level_per_eV_per_atom_of_its_element": {"Cu 3d": 0.2, "In 5s": 0.045, "In 5p": 0.15, "Ge 4s": 0.63, "Ge 4p": 0.058, "Te 5s": 0.023, "Te 5p": 0.58}}, "ground_state": {"method": "r²SCAN+rVV10", "program": "our DFT code", "energy_above_hull_meV_per_atom": 75, "magnetic_order": "none"}, "notes_on_the_results": {"notes": ["Part of In 5p lies far down, among the s bands, which pull its lower mark down to −12.3 eV, and can pull its centre too, which comes out at −5.32 eV, so neither is given as a value.", "Part of Ge 4p lies far down, among the s bands, which pull its lower mark down to −11.0 eV, and can pull its centre too, which comes out at −4.53 eV, so neither is given as a value.", "Within 1.5 eV of the Fermi level the density of states, per eV and atom and averaged over about 0.1 eV, is highest (0.82) at −1.30 eV. It stays above half of that from −2.98 to −0.98 eV, which reaches beyond those 1.5 eV. Within 1.5 eV of the Fermi level it is lowest (0.003) at +0.50 eV."]}, "run_times": {"this_property": ["Our DFT code, r²SCAN+rVV10 single point with density of states (8 atoms, 7×7×7 k-mesh, 12×12×12 k-mesh for the density of states): 38 s on 16 vCPUs (AMD EPYC)."]}}